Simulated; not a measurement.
{"material": "amorphous InGaZnO₄", "defect": "Mo in place of In", "method": "These results are calculated by density functional theory, in the hybrid HSE06 unless a key names another functional. The film is modelled by 6 periodic cells, with no surface, which were chosen from 8 for a low energy and a wide gap. First the learned potential PET-MAD-S 1.6 quenched them from the melt at about 60 K/ps, with springs to keep hot anions from pairing. r²SCAN then aged each by keeping whichever of over 100 local disturbances lowered it, and r²SCAN+rVV10 relaxed it to zero stress. Plain r²SCAN then relaxed its atoms once more. Each site is a random In atom of a cell. The film only relaxes about the defect, and isn't melted or annealed with it, so an impurity that was there during growth may be bonded otherwise. Our plane-wave PAW DFT code relaxed each charge at fixed volume and spin, first in r²SCAN (500 eV) from distorted starts and from the neighbouring charges' structures, and then in HSE06 (450 eV) from the best of those, at the k-point (¼, ¼, ¼), with Γ too for the band edges. Spin–orbit coupling and zero-point motion are left out. Charged cells have Kumagai and Oba's correction, and vertical levels that of Gake et al., both in our own code, with the film's dielectric constants from perturbation theory in r²SCAN, at Γ in one to three of its cells.", "known_error": "In our tests, mostly on vacancies, H and main-group guests in oxides and nitrides, a site's thermodynamic level in HSE06 moved by 0.05 eV in VASP at the same structures (root mean square), by 0.2 in a cell four times as large, and by 0.2 with 60% more starts, which moved a mean of six sites by 0.1. Most hardly moved, and a few by 1 eV or more. Those starts moved HSE06's vertical levels by 0.4 eV, and formation energies in both HSE06 and r²SCAN by 0.2, apart from two sites in Si₃N₄. Where we compared them, HSE06's gaps of such cells lay from about 1.5 eV under measured ones (SiO₂ and AlN) to about 1 over (Nb₂O₅), so whether a level near an edge is in a real film's gap isn't settled.", "check_against_measurements": "In HSE06, eleven vertical levels in amorphous oxides were 0.9 eV from measured absorption, photoemission and detrapping energies (root mean square), which misses our bar of 0.6, though an absorption also has the attraction that these leave out. The error in a change was 1.2 eV, against 2.1 for predicting none. HSE06's thermodynamic levels in two silicate glasses failed against redox potentials in melts: under 80% of pairs were in order, and changes were worse than predicting none. A melt compensates each charge and these cells don't, and the errors follow the defect's charge, by about 1 eV for each unit.", "definitions": "A level is the Fermi level at which two relaxed charges are equal in energy, whatever barrier lies between them. A vertical level keeps the atoms of its first charge, and has no attraction between electron and hole. Each method's edges are its own highest filled and lowest empty levels of the same cell with nothing added. They can be tail states, and they and the film's own traps can lie on the miscoordinated atoms that a fast quench leaves. U is the level at which a charge gains an electron less that at which it loses one. It is given only at sites where every carrier is on or beside the defect, and the spin on the Mo changes in both steps with no bond between anions made or broken, so its mean needn't be the difference of the mean levels. A carrier counts as spread if under about half of it lies in a sphere of 15 atoms' volume. So small a cell can't hold a shallow, hydrogen-like state. A state with no unpaired electron is spin-restricted. Each method has its own state of each charge, which is the lowest that it found, except that one with a spread carrier has to be 0.7 eV lower to count, and one with a carrier trapped elsewhere 0.5 eV. Charges that weren't tried can be lower, as the film itself can trap further carriers. A bond is any contact within 0.45 Å of the covalent radii's sum that no third atom bridges at over 80°. Formation energies have the Fermi level at the method's own valence edge, and exchange atoms with bcc Mo and tetragonal In. They leave out what the glass itself gained, where undoing the defect shows a gain. If the Mo held all the change, its formal valence would be the charge plus 3. An atom's spin or share is that in its Voronoi cell.", "charges_tried": ["+3", "+2", "+1", "0", "−1"], "site": "1 of 6", "place_angstrom": [8.68, 3.73, 10.2], "bonds_of_the_In_that_was_there_in_r2scan": "O at 2.07, O at 2.10, O at 2.18, O at 2.22, O at 2.23, O at 2.43 Å", "the_host_cells_atoms_by_number_of_bonds_in_r2scan": {"Ga": {"4": 6, "5": 8, "6": 1}, "In": {"5": 6, "6": 9}, "O": {"2": 1, "3": 20, "4": 38, "5": 1}, "Zn": {"4": 11, "5": 3, "6": 1}}, "structure_before_relaxing_made_from_the_r2scan_host": {"lattice_angstrom": [[10.942, -0.154, -0.306], [-0.154, 10.827, 0.158], [-0.302, 0.157, 10.75]], "positions_angstrom": {"Ga1": [3.92, 10.62, 8.98], "Ga2": [4.67, 2.75, 1.48], "Ga3": [8.18, 0.43, 5.32], "Ga4": [5.01, 9.77, 6.33], "Ga5": [0.41, 10.18, 9.8], "Ga6": [4.98, 7.7, 8.51], "Ga7": [7.88, 6.59, 10.1], "Ga8": [2.89, 10.76, 1.01], "Ga9": [5.82, 5.01, 3.67], "Ga10": [0.45, 5.38, 10.34], "Ga11": [8.26, 3.6, 6.56], "Ga12": [8.92, 6.56, 2.73], "Ga13": [6.26, 7.88, 3.9], "Ga14": [7.44, 6.81, 6.64], "Ga15": [8.37, 9.06, 1.46], "In16": [-0.2, 1.94, 5.29], "In17": [5.55, 2.37, 5.08], "In18": [5.66, 10.84, 2.97], "In19": [5.35, 5.43, 0.11], "In20": [1.69, 7.91, 7.05], "In21": [1.86, 0.28, 6.72], "In22": [2.35, 1.67, 3.27], "In23": [3.07, 6.03, 2.58], "In24": [0.12, 4.09, 2.6], "In25": [2.75, 7.51, -0.29], "In26": [2.45, 4.02, 5.53], "In27": [0.57, 8.9, 2.4], "In28": [7.82, 9.44, 8.82], "In29": [10.15, 1.23, 0.97], "O30": [9.84, 9.07, 9.24], "O31": [10.08, 5.34, 3.38], "O32": [4.79, 6.64, 4.02], "O33": [7.09, 9.92, 10.76], "O34": [3.82, 6.34, 9.24], "O35": [3.52, 3.52, 7.54], "O36": [9.29, 3.31, 8.1], "O37": [1.39, 9.42, 11.23], "O38": [9.79, 8.13, 3.26], "O39": [4.58, 4.26, 5.17], "O40": [9.6, 5.67, 9.81], "O41": [1.33, 4.12, 9.21], "O42": [6.87, 3.57, 4.03], "O43": [8.33, 0.29, 7.45], "O44": [0.33, 1.56, 7.42], "O45": [2.93, 1.9, 1.26], "O46": [1.66, 6.07, 0.93], "O47": [4.3, 7.04, 1.15], "O48": [4.81, 9.42, 4.46], "O49": [6.53, 3.07, 7.01], "O50": [3.78, 11.0, 7.17], "O51": [2.11, 4.25, 3.4], "O52": [8.77, 2.26, 5.42], "O53": [2.21, -0.34, 2.62], "O54": [9.93, 10.03, 1.48], "O55": [2.04, 1.89, 5.3], "O56": [8.43, 5.36, 6.09], "O57": [6.29, 0.52, 5.81], "O58": [7.02, 4.96, 10.36], "O59": [2.82, 0.84, 9.75], "O60": [5.72, 6.28, 7.21], "O61": [6.14, 7.41, 10.08], "O62": [4.22, 3.69, 10.53], "O63": [6.76, 8.94, 2.45], "O64": [2.45, 5.96, 6.43], "O65": [1.06, 6.87, 9.0], "O66": [7.18, 8.17, 5.47], "O67": [4.83, 4.52, 2.15], "O68": [5.95, 9.24, 7.88], "O69": [6.26, 1.79, 1.43], "O70": [7.18, 6.3, 3.23], "O71": [4.48, 1.68, 3.42], "O72": [1.47, 9.47, 5.53], "O73": [0.13, 1.08, 10.25], "O74": [8.47, 7.42, 11.72], "O75": [7.66, 0.65, 3.5], "O76": [-0.36, 7.47, 6.56], "O77": [9.75, 10.63, 5.23], "O78": [3.97, 8.96, 9.68], "O79": [1.44, 9.65, 8.36], "O80": [11.18, 1.84, 2.84], "O81": [5.44, 1.08, 9.13], "O82": [4.58, 10.18, 1.33], "O83": [0.31, 4.06, 5.92], "O84": [2.0, 7.68, 3.3], "O85": [8.15, 7.33, 8.29], "O86": [9.11, 3.06, 1.6], "O87": [3.84, 8.24, 6.88], "O88": [8.72, 1.49, -0.64], "O89": [0.32, 3.55, 0.58], "Zn90": [0.23, 3.51, 7.78], "Zn91": [1.79, 2.4, -0.31], "Zn92": [9.68, 1.3, 8.42], "Zn93": [5.19, 4.44, 7.19], "Zn94": [7.72, 2.47, 2.73], "Zn95": [6.65, 0.99, 10.67], "Zn96": [2.66, 5.19, 8.29], "Zn97": [6.65, 1.21, 7.69], "Zn98": [10.31, 8.85, 5.02], "Zn99": [5.57, 8.6, 0.63], "Zn100": [10.29, 5.62, 5.32], "Zn101": [4.0, 2.49, 9.1], "Zn102": [2.89, 9.17, 4.14], "Zn103": [4.2, 6.64, 5.83], "Zn104": [10.15, 7.34, 8.29], "Mo105": [8.68, 3.73, 10.2]}}, "gap_in_hse06_ev": 2.77, "gap_in_r2scan_ev": 1.57, "levels": [{"charges": "+3/+2", "above_valence_edge_in_hse06_ev": 2.08, "below_conduction_edge_in_hse06_ev": 0.69, "above_valence_edge_in_r2scan_ev": 1.31}, {"charges": "+2/+1", "above_valence_edge_in_hse06_ev": 2.63, "below_conduction_edge_in_hse06_ev": 0.14, "above_valence_edge_in_r2scan_ev": 1.91}, {"charges": "+1/0", "above_valence_edge_in_hse06_ev": 3.35, "below_conduction_edge_in_hse06_ev": -0.58, "notes_on_hse06": ["Here it lies above the conduction edge, so charge 0 is at best metastable."]}, {"charges": "0/−1", "above_valence_edge_in_hse06_ev": null, "below_conduction_edge_in_hse06_ev": null, "notes_on_hse06": ["Here there is no value, as a carrier is spread over the cell at charge −1."]}], "vertical_levels": [{"from_charge": "+2", "to_charge": "+3", "above_valence_edge_in_hse06_ev": 0.81, "below_conduction_edge_in_hse06_ev": 1.96}, {"from_charge": "+1", "to_charge": "+2", "above_valence_edge_in_hse06_ev": 1.26, "below_conduction_edge_in_hse06_ev": 1.51}, {"from_charge": "0", "to_charge": "+1", "above_valence_edge_in_hse06_ev": 2.26, "below_conduction_edge_in_hse06_ev": 0.51}], "u_by_charge_in_hse06_ev": {"+2": 0.55, "+1": 0.72}, "states_in_hse06": [{"charge": "+3", "unpaired_electrons": 0, "lowest_of_the_charges_tried_at_fermi_levels": "below 2.08 eV", "formation_energy_in_r2scan_ev": -4.77, "correction_included_in_hse06_ev": 1.02, "bonds_of_the_added_Mo": "O at 1.78, O at 1.86, O at 1.87, O at 1.87, O at 2.02, O at 2.18 Å", "unpaired_electrons_tried_in_either_method": [0], "starts": {"HSE06": 1, "r²SCAN": 8}, "largest_force_ev_per_angstrom": 0.045, "relaxed_positions_of_atoms_that_moved_over_0.15_angstrom": {"Ga1": [4.11, 10.64, 8.87], "Ga2": [4.62, 2.83, 1.3], "Ga3": [8.2, 0.53, 4.97], "Ga4": [5.48, 9.45, 6.19], "Ga9": [5.65, 4.88, 3.71], "Ga11": [7.75, 3.67, 5.64], "Ga12": [8.82, 6.45, 2.77], "Ga13": [6.13, 7.79, 3.84], "Ga15": [8.4, 8.96, 1.62], "In17": [4.93, 1.97, 5.54], "In19": [5.15, 5.5, 0.13], "In20": [1.78, 8.0, 6.87], "In24": [0.2, 4.29, 2.51], "In25": [2.78, 7.66, -0.43], "In28": [7.88, 9.42, 8.97], "In29": [10.36, 1.1, 1.07], "O32": [4.65, 6.54, 4.02], "O36": [9.38, 3.15, 8.71], "O38": [9.63, 8.13, 3.21], "O40": [9.52, 5.42, 10.07], "O43": [8.42, 0.29, 7.77], "O46": [1.32, 5.76, 1.26], "O47": [4.08, 7.07, 1.11], "O49": [6.43, 2.97, 6.8], "O50": [3.89, 11.24, 7.08], "O53": [2.15, -0.24, 2.53], "O57": [6.48, 0.34, 5.71], "O58": [7.2, 4.58, 10.0], "O61": [6.12, 7.14, 10.14], "O62": [4.25, 3.77, 10.38], "O65": [0.93, 6.91, 9.21], "O66": [6.84, 8.1, 5.57], "O68": [6.06, 9.18, 7.97], "O70": [7.08, 6.21, 3.34], "O71": [4.41, 1.48, 3.63], "O74": [8.38, 7.29, 11.75], "O75": [7.78, 0.71, 3.18], "O80": [11.1, 2.0, 2.85], "O81": [5.58, 1.12, 9.08], "O86": [8.85, 3.7, 1.47], "O88": [8.62, 1.66, -0.1], "O89": [0.04, 3.26, 0.64], "Zn90": [0.07, 3.57, 7.88], "Zn92": [9.89, 1.19, 8.39], "Zn94": [7.62, 2.58, 2.54], "Zn95": [6.51, 0.84, 10.77], "Zn97": [6.88, 1.3, 7.66], "Zn102": [2.9, 9.32, 4.09], "Zn104": [10.2, 7.51, 8.12], "Mo105": [8.66, 3.62, 10.37]}}, {"charge": "+2", "unpaired_electrons": 1, "carriers": "on or beside the defect", "lowest_of_the_charges_tried_at_fermi_levels": "above 2.08 eV and below 2.63 eV", "formation_energy_in_r2scan_ev": -3.45, "correction_included_in_hse06_ev": 0.49, "bonds_of_the_added_Mo": "O at 1.86, O at 1.91, O at 1.93, O at 1.98, O at 2.01, O at 2.20 Å", "atoms_with_most_spin": [{"atom": "Mo105", "spin": 0.79}], "unpaired_electrons_tried_in_either_method": [1], "starts": {"HSE06": 1, "r²SCAN": 10}, "largest_force_ev_per_angstrom": 0.019, "relaxed_positions_of_atoms_that_moved_over_0.15_angstrom": {"Ga1": [4.19, 10.6, 8.87], "Ga2": [4.6, 2.82, 1.31], "Ga3": [8.2, 0.53, 4.95], "Ga4": [5.43, 9.49, 6.21], "Ga9": [5.67, 4.88, 3.71], "Ga10": [0.45, 5.55, 10.24], "Ga11": [7.76, 3.67, 5.62], "Ga13": [6.13, 7.81, 3.86], "Ga15": [8.41, 8.98, 1.62], "In17": [4.91, 1.96, 5.56], "In28": [7.84, 9.42, 8.98], "In29": [10.32, 1.1, 1.04], "O32": [4.68, 6.53, 4.03], "O36": [9.42, 3.19, 8.74], "O39": [4.52, 4.1, 5.15], "O40": [9.56, 5.54, 9.99], "O43": [8.44, 0.29, 7.8], "O49": [6.44, 2.98, 6.79], "O50": [3.91, 11.19, 7.06], "O57": [6.49, 0.35, 5.7], "O58": [7.13, 4.77, 10.23], "O59": [2.99, 0.78, 9.69], "O62": [4.19, 3.76, 10.39], "O66": [6.81, 8.13, 5.6], "O69": [6.12, 1.84, 1.42], "O70": [7.1, 6.23, 3.37], "O71": [4.41, 1.46, 3.64], "O75": [7.78, 0.73, 3.16], "O81": [5.61, 1.13, 9.07], "O86": [8.94, 3.74, 1.54], "O88": [8.65, 1.68, -0.05], "O89": [0.14, 3.31, 0.69], "Zn90": [0.09, 3.56, 7.85], "Zn92": [9.89, 1.22, 8.46], "Zn94": [7.63, 2.59, 2.48], "Zn97": [6.91, 1.32, 7.65], "Zn104": [10.16, 7.53, 8.13], "Mo105": [8.76, 3.74, 10.39]}}, {"charge": "+1", "unpaired_electrons": 2, "carriers": "on or beside the defect", "lowest_of_the_charges_tried_at_fermi_levels": "above 2.63 eV", "formation_energy_in_r2scan_ev": -1.55, "correction_included_in_hse06_ev": 0.15, "bonds_of_the_added_Mo": "O at 1.92, O at 2.00, O at 2.05, O at 2.07, O at 2.13, O at 2.15 Å", "atoms_with_most_spin": [{"atom": "Mo105", "spin": 1.59}], "other_minima": [{"uncorrected_energy_over_this_in_hse06_ev": 0.77, "unpaired_electrons": 0}], "unpaired_electrons_tried_in_either_method": [0, 2], "starts": {"HSE06": 3, "r²SCAN": 14}, "largest_force_ev_per_angstrom": 0.033, "relaxed_positions_of_atoms_that_moved_over_0.15_angstrom": {"O58": [7.2, 4.83, 10.43], "O89": [0.15, 3.51, 0.5]}}, {"charge": "0", "unpaired_electrons": 3, "carriers": "on or beside the defect", "bonds_of_the_added_Mo": "O at 2.08, O at 2.08, O at 2.10, O at 2.12, O at 2.22, O at 2.23 Å", "atoms_with_most_spin": [{"atom": "Mo105", "spin": 2.39}, {"atom": "O58", "spin": 0.12, "from_the_added_atom_angstrom": 2.1, "bonds": "Ga at 1.87, Mo at 2.08, In at 2.17 Å"}], "other_minima": [{"uncorrected_energy_over_this_in_hse06_ev": 0.02, "unpaired_electrons": 1, "carriers": "some spread over the cell"}], "unpaired_electrons_tried_in_either_method": [1, 3], "starts": {"HSE06": 4, "r²SCAN": 13}, "largest_force_ev_per_angstrom": 0.013, "relaxed_positions_of_atoms_that_moved_over_0.15_angstrom": {"Mo105": [8.82, 3.76, 10.29]}}, {"charge": "−1", "unpaired_electrons": 2, "carriers": "some spread over the cell", "bonds_of_the_added_Mo": "O at 1.93, O at 1.96, O at 2.06, O at 2.07, O at 2.11, O at 2.17 Å", "atoms_with_most_spin": [{"atom": "Mo105", "spin": 1.58}], "other_minima": [{"uncorrected_energy_over_this_in_hse06_ev": 0.04, "unpaired_electrons": 4}, {"uncorrected_energy_over_this_in_hse06_ev": 0.65, "unpaired_electrons": 4}], "unpaired_electrons_tried_in_either_method": [0, 2, 4], "starts": {"HSE06": 5, "r²SCAN": 17}, "largest_force_ev_per_angstrom": 0.026, "relaxed_positions_of_atoms_that_moved_over_0.15_angstrom": {"Ga1": [4.22, 10.58, 8.87], "Ga3": [8.19, 0.48, 4.97], "Ga4": [5.33, 9.54, 6.23], "Ga9": [5.68, 4.91, 3.72], "Ga11": [7.79, 3.67, 5.62], "Ga13": [6.1, 7.84, 3.87], "In17": [4.84, 1.98, 5.57], "O30": [9.85, 8.97, 9.37], "O35": [3.6, 3.4, 7.49], "O36": [9.42, 3.27, 8.51], "O43": [8.47, 0.24, 7.68], "O49": [6.49, 2.99, 6.79], "O50": [3.93, 11.08, 7.03], "O57": [6.46, 0.37, 5.7], "O58": [7.18, 4.83, 10.37], "O59": [3.01, 0.76, 9.66], "O66": [6.79, 8.18, 5.6], "O68": [5.93, 9.31, 8.03], "O70": [7.09, 6.27, 3.38], "O71": [4.45, 1.56, 3.58], "O75": [7.77, 0.65, 3.18], "O81": [5.63, 1.12, 9.04], "O86": [9.09, 3.27, 1.57], "O88": [8.73, 1.59, -0.39], "Zn94": [7.62, 2.54, 2.55], "Zn97": [6.94, 1.3, 7.62], "Mo105": [8.81, 3.76, 10.28]}}]}